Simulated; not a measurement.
{"formula": "Sc3Co2Ni7", "space_group": "R-3m", "property": "magnetic ground state among collinear orders", "method": {"name": "r²SCAN", "program": "dft", "known_error": "On metals of V to Ni other than oxides and halides in our tests, it told rightly whether a magnet has a net moment or is an antiferromagnet in 82 of 96, made strong magnets' net moments 14% too large on average, and gave moments to 13 of 22 that have no magnetic order. Its competing phases and elements may have used any of our builds. Put on one zero, their energies agreed within 0.13 meV per atom in nine of ten, but about one magnetic run in fifty ended in another state."}, "notes": ["The moments are spins alone, and a site's is that within a sphere whose radius is about 0.4 of its atom's shortest bond.", "A label such as Sc1 counts that element's sites, in the structure's order.", "Moments that are too large can reverse the polarisation's sign, as they do in iron.", "r²SCAN puts the magnetic metals Cr, Fe and Co too low in energy beside many of their compounds, so one that has been made can seem unstable, most of all where that element is among its competing phases.", "In our tests r²SCAN made most magnetic metals' net moments too large, a few by over half. A weak moment can be several times too large, and even a large one may not be real."], "caution": "Some of these results are doubtful; see the notes after them.", "structure": {"cell": {"a": 4.777, "c": 23.626}, "sites": [["Sc", "3a", 0, 0, 0], ["Sc", "6c", 0, 0, 0.1388], ["Co", "6c", 0, 0, 0.3334], ["Ni", "3b", 0, 0, 0.5], ["Ni", "18h", 0.1657, 0.8343, 0.2504]], "relaxed_in": "r²SCAN", "starting_structure": "a calculated one from the Alexandria database"}, "values": {"magnetic_order": "ferromagnetic", "kind_of_order_is_decided_in_this_method": true, "net_moment_μB_per_formula_unit": 4.48, "magnetisation_T": 0.34, "site_moments_μB": {"Sc1": -0.2, "Sc2": -0.14, "Co": 1.75, "Ni1": 0.05, "Ni2": 0.39}, "spin_polarisation_at_fermi_level_percent": -53, "list_of_orders": [{"order": "parallel spins", "energy_meV_per_magnetic_atom": 0}, {"order": "spins opposed in none of the Co–Co pairs at 2.76 Å and half at 7.87 Å", "energy_meV_per_magnetic_atom": 12.1}, {"order": "spins opposed in none of the Co–Co pairs at 2.76 Å and all at 7.87 Å", "energy_meV_per_magnetic_atom": 23}, {"order": "spins opposed in 1/3 of the Co–Co pairs at 2.76 Å and none at 7.87 Å", "energy_meV_per_magnetic_atom": 126}, {"order": "spins opposed in all of the Co–Co pairs at 2.76 Å and none at 7.87 Å", "energy_meV_per_magnetic_atom": 164}]}, "ground_state": {"method": "r²SCAN", "program": "dft", "energy_above_hull_meV_per_atom": 41}, "notes_on_the_results": {"notes": ["By their coarse meshes of k-points, the list's energies can be several meV off.", "The polarisation is averaged over about 0.1 eV, and is negative since it favours the minority spin.", "This is the lowest state found from 11 collinear starts. The list's distances and energies, per Co, are from rougher runs with fewer k-points, on the structure relaxed from parallel spins. With the two compared states relaxed and with the full k-points, the best other state of short period (spins opposed in none of the pairs at 2.76 Å and all at 7.87 Å) lies 22 meV per Co higher. An order that turns over less often, as with two layers up and two down, or unevenly, as with one spin in four, lies closer to parallel spins, at +11.0 meV per Co with the full k-points, but isn't counted as the best other state. The list leaves out further states, from +129 up."]}}